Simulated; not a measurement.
{"formula": "Ca2VN3", "space_group": "C2/c", "property": "effective masses", "method": {"name": "r²SCAN without spin–orbit coupling or phonons, as the bare bands' conductivity masses, averaged over each edge's carriers at 300 K", "program": "The DFT code and BoltzTraP2 26.3.1", "known_error": "In our tests against HSE06 with spin–orbit coupling, r²SCAN's mean masses were 8% off for the electrons of 12 semiconductors and 13% off for the holes of nine, which were mostly too light."}, "notes": ["A carrier's mass is the harmonic mean over directions.", "The distance to the next band is the least at one k-point, among the states within 0.1 eV of the edge.", "Values are capped at 50 mₑ. A heavier mass is only rough, and the interpolation's noise can make it far too light.", "Coordinates of k are in the reciprocal axes of the conventional cell.", "The remaining notes are on the crystal's structure and ground state.", "The gap in r²SCAN is typically 20 to 30% too narrow, by our tests."], "structure": {"cell": {"a": 5.58, "b": 10.385, "c": 11.58, "beta": 92.19}, "sites": [["Ca", "8f", 0.2286, 0.1127, 0.4229], ["Ca", "8f", 0.2409, 0.2029, 0.8526], ["V", "8f", 0.2338, 0.4998, 0.8378], ["N", "4e", 0, 0.006, 0.25], ["N", "4e", 0, 0.5881, 0.25], ["N", "8f", 0.1776, 0.3371, 0.371], ["N", "8f", 0.2162, 0.0924, 0.0381]], "relaxed_in": "r²SCAN", "starting_structure": "a measured one from the Crystallography Open Database"}, "values": {"electron_mass_mₑ": 2.1, "electron_masses_by_direction_mₑ": {"along a": 0.84, "along b": 4.1, "normal to the ab plane": "over 50"}, "electron_density_of_states_mass_mₑ": 4.7, "effective_density_of_conduction_states_at_300_K_per_cm3": 2.5e+20, "conduction_bottom_at": "Γ", "distance_to_the_next_conduction_band_eV": 0.0, "hole_mass_mₑ": 1.5, "hole_masses_by_direction_mₑ": {"at 44° from a": 0.85, "at 44° from the normal to the ab plane": 2.3, "along b": 2.6}, "hole_density_of_states_mass_mₑ": 2.4, "effective_density_of_valence_states_at_300_K_per_cm3": 9.5e+19, "valence_top_at": "near k = (0.12, 1, 0.12)", "distance_to_the_next_valence_band_eV": 0.04}, "ground_state": {"method": "r²SCAN", "program": "dft", "energy_above_hull_meV_per_atom": 0, "magnetic_order": "none"}, "notes_on_the_results": {"notes": ["Electrons, whose edge lies at Γ: 0.84 mₑ along a, 4.06 along b and 50 normal to the ab plane, with a harmonic mean of 2.05. Their density-of-states mass, with all bands and valleys, is 4.68 mₑ. At the edge's own wavevector, the next band lies 0.02 eV higher. Among the states within 0.1 eV of the edge, that vertical distance falls to zero."]}, "run_times": {"this_property": ["r²SCAN single point with band energies, 6 runs (24 atoms, 30 k-points): from 11 s (bands at 80 k-points) to 31 s (bands at 260 k-points) on 16 vCPUs, summing to 2.4 min.", "r²SCAN single point with band energies (24 atoms, 30 k-points, bands at 2 k-points): 8 s on 4 vCPUs (AMD EPYC).", "BoltzTraP2, band interpolation and Boltzmann transport (24 atoms, 6 bands, 632 irreducible k-points): 35 s on 4 vCPUs (AMD EPYC).", "Together these used 42 vCPU-minutes."]}}